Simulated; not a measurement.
{"formula": "La2NiGa10", "space_group": "I4/mmm", "property": "Bader charges", "method": {"name": "r²SCAN, with Bader's analysis of the density", "program": "our DFT code", "known_error": "In our tests on over 100 crystals, our DFT code's and VASP's mean charges of an element differed by 0.01 e in the median, and by about 0.3 e at most, in perchlorates, where our DFT code's match a calculation with all the electrons."}, "notes": ["Sites are numbered by element in the order of the structure's list, and are given only where an element's atoms differ by 0.05 e or more.", "A Bader charge is not an oxidation state: in a salt it's usually smaller, and in an alloy it also counts how the atoms share the space.", "Our own script averages the atoms' charges, and gives any maximum of the density on a bond between two like atoms of a non-metal or metalloid to those atoms.", "Electrons between the atoms, as in an electride, count as an atom's unless the density has a maximum there."], "values": {"mean_charges_e": {"La": 1.45, "Ni": -0.55, "Ga": -0.24}, "charges_of_unlike_sites_e": {"Ga1": -0.21, "Ga2": -0.43, "Ga3": -0.53, "Ga4": 0.0}, "mean_basin_volumes_Å3": {"La": 22.9, "Ni": 14.8, "Ga": 18.5}}, "structure": {"cell": {"a": 4.342, "c": 26.095}, "sites": [["La", "4e", 0, 0, 0.1428], ["Ni", "2a", 0, 0, 0], ["Ga", "4d", 0, 0.5, 0.25], ["Ga", "4e", 0, 0, 0.3036], ["Ga", "4e", 0, 0, 0.397], ["Ga", "8g", 0, 0.5, 0.0484]], "relaxed_in": "r²SCAN", "starting_structure": "a calculated one from the Materials Project"}, "ground_state": {"method": "r²SCAN", "program": "our DFT code", "energy_above_hull_meV_per_atom": 0, "magnetic_order": "none"}, "run_times": {"this_property": ["Our DFT code, r²SCAN single point with Bader charges (13 atoms, 400 k-points): 40 s on 4 vCPUs (AMD EPYC)."]}}